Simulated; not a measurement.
{"formula": "PbFe3O(PO4)3", "space_group": "P2_1/m", "property": "orbital make-up of the electronic states", "method": {"name": "r²SCAN+U (U = 2.5 eV on Fe), with Löwdin's projections of the states", "program": "our DFT code", "known_error": "In our tests on eleven compounds of Cr to Ni, VASP's U, which acts on other orbitals than our DFT code's, gave the d states 1 to 9 points more of the valence edge, in one made the lowest empty state another band's, and moved the d states' centre up by up to 0.4 eV and the anion's p down by up to 0.6 in the five where those were compared, while another choice of orbitals often changes a share by 10 to 60% of itself."}, "notes": ["Our DFT code projects the states on free atoms' orbitals, made orthogonal by Löwdin's method, and our own script averages over energy, so counts and shares are approximate.", "A shell's centre is the mean energy of the middle 80% of its filled states, over all its element's atoms, and its marks are the means around their 10% and 90% points. Its count includes its share of the bonds, so a formally empty shell has one too.", "What a shell has below the lowest energy that is counted, as in the 2s bands of N, O and F, is left out, so its count can be short.", "Energies are from the valence-band top, and states are counted down to −12 eV, or −17 for Pb 6s. A shell may have gaps between its marks, so its centre is a mean and needn't be a level. Weight in a distant band can pull a mark far out, and the centre too.", "The U lowers the filled states of the shell that it acts on and raises the empty ones, so these figures depend on its size.", "The shares of the highest filled and the lowest empty state are means over any states that are degenerate with them. Those within 0.3 eV can differ, since a flatter band nearby can outweigh that state.", "The rest of the states lies in shells that aren't named, such as most elements' outer s, or in no orbital, as between the atoms. Most metals' empty p shells aren't projected on, so their neighbours' counts and shares take in part of that weight.", "These states are calculated without spin–orbit coupling, which would split Pb 6p.", "The remaining notes are on the crystal's structure and ground state.", "In our tests on oxides, the gap in r²SCAN with a U missed measured ones by 0.5 eV on average, and was about as often too wide as too narrow.", "r²SCAN+U can choose the wrong magnetic order, or give one to a crystal that really has none."], "caution": "The crystal's structure or ground state is in some doubt; see the notes after the results.", "values": {"filled_shells": {"Pb 6s": {"electrons_per_atom": 1.9, "centre_eV": -4.75, "lower_mark_eV": -7.6, "upper_mark_eV": -0.4}, "Pb 6p": {"electrons_per_atom": 0.8, "centre_eV": -3.72, "lower_mark_eV": -6.5, "upper_mark_eV": -1.6}, "Fe 3d": {"electrons_per_atom": 5.6, "centre_eV": -5.75, "lower_mark_eV": -7.6, "upper_mark_eV": -1.9}, "P 3p": {"electrons_per_atom": 1.0, "centre_eV": -5.35, "lower_mark_eV": -7.2, "upper_mark_eV": -2.7}, "O 2p": {"electrons_per_atom": 5.1, "centre_eV": -3.09, "lower_mark_eV": -6.9, "upper_mark_eV": -0.7}}, "shares_within_0.3_eV_of_the_valence_band_top_percent": {"O 2p": 83, "Fe 3d": 9, "Pb 6s": 5, "the rest": 2}, "shares_within_0.3_eV_of_the_conduction_band_bottom_percent": {"Fe 3d": 92, "O 2p": 6, "the rest": 1}, "shares_of_the_highest_filled_state_percent": {"O 2p": 74, "Pb 6s": 15, "Fe 3d": 8, "Pb 6p": 1, "the rest": 3}, "shares_of_the_lowest_empty_state_percent": {"Fe 3d": 92, "O 2p": 4, "the rest": 4}, "other_spins_edge_below_the_valence_band_top_eV": 0.11, "other_spins_edge_above_the_conduction_band_bottom_eV": 0.63, "top_and_bottom_have_opposite_spins": true}, "structure": {"cell": {"a": 7.615, "b": 6.385, "c": 10.411, "beta": 99.86}, "sites": [["Pb", "2e", 0.3359, 0.25, 0.7991], ["Fe", "2a", 0, 0, 0], ["Fe", "2e", 0.3466, 0.25, 0.1959], ["Fe", "2e", 0.7879, 0.25, 0.4414], ["P", "2e", 0.2161, 0.25, 0.4785], ["P", "2e", 0.6862, 0.25, 0.1152], ["P", "2e", 0.7458, 0.25, 0.7633], ["O", "2e", 0.0223, 0.25, 0.406], ["O", "2e", 0.122, 0.25, 0.0903], ["O", "2e", 0.3439, 0.25, 0.382], ["O", "2e", 0.4933, 0.25, 0.0416], ["O", "2e", 0.6535, 0.25, 0.2583], ["O", "2e", 0.7963, 0.25, 0.6286], ["O", "2e", 0.9205, 0.25, 0.8673], ["O", "4f", 0.2103, 0.5538, 0.9124], ["O", "4f", 0.2505, 0.0579, 0.5702], ["O", "4f", 0.3685, 0.5614, 0.2109]], "relaxed_in": "r²SCAN+U (U = 2.5 eV on Fe)", "starting_structure": "a calculated one from the Materials Project"}, "ground_state": {"method": "r²SCAN+U", "program": "our DFT code", "energy_above_hull_meV_per_atom": 0, "magnetic_order": "ferrimagnetic", "kind_of_order_is_decided_in_this_method": false}, "notes_on_the_results": {"notes": ["The remaining notes are on the crystal's structure and ground state.", "The magnetic order is undecided, since the lowest states are too close to rank with confidence."]}, "run_times": {"this_property": ["Our DFT code, r²SCAN+U single point with density of states (40 atoms, 48 k-points, 432-point k-mesh for the density of states, spin-polarised): 13 min on 16 vCPUs (AMD EPYC)."]}}